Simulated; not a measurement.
{"formula": "ZnBr2", "space_group": "I4_1/acd", "property": "relaxed structure and ground state", "method": {"name": "MS2", "program": "VASP 6.6.1", "in_general": "The crystal is relaxed with density functional theory in VASP, a plane-wave PAW code, using MS2, a meta-GGA functional, with spin. DFT starts from a learned potential's guess (PET-MAD or PET-OMat) where that lies near the starting structure, and from the starting structure too where the guess goes far. A few collinear magnetic orders are tried wherever a moment survives, and the relaxation keeps the starting symmetry unless such an order lowers it. All this is at 0 K, for perfectly ordered crystals, without zero-point energy, spin–orbit coupling, a Hubbard U or long-range dispersion forces. VASP gives the energies, forces and stresses, and our own optimiser moves the atoms and the cell, with the stress corrected for the finite cutoff. In our tests, runs on one structure settled in states up to 0.17 eV per atom apart, and volumes were up to 8% too small."}, "values": {"volume_Å3_per_atom": 32.21, "density_g_per_cm3": 3.87, "formation_energy_eV_per_atom": -0.869, "band_gap_eV": 3.99, "least_direct_gap_eV": 3.99, "magnetic_order": "none"}, "structure": {"origin_choice": 2, "cell": {"a": 12.044, "c": 21.318}, "sites": [["Zn", "32g", 0.0978, 0.125, 0.3117], ["Br", "16d", 0, 0.25, 0.0071], ["Br", "16e", 0.2106, 0, 0.25], ["Br", "32g", 0.0263, 0.0173, 0.8755]], "relaxed_in": "MS2", "starting_structure": "a measured one from the Crystallography Open Database", "before_relaxation": {"space_group": "I4_1/acd", "origin_choice": 2, "cell": {"a": 11.389, "c": 21.773}, "sites": [["Zn", "32g", 0.1112, 0.1243, 0.3123], ["Br", "16d", 0, 0.25, 0.0043], ["Br", "16e", 0.2366, 0, 0.25], ["Br", "32g", 0.0135, 0.0028, 0.8754]]}}, "measured": ["Measured at an unlisted temperature: a = 11.389 Å and c = 21.773 Å (Zeitschrift für Kristallographie 166, 189, 1984; COD 8104393). The relaxed volume is 9.5% larger. In the measured cell, the relaxed fractional coordinates put every atom within 0.30 Å of its measured place."], "notes_on_the_results": {"notes": ["Relaxed ZnBr₂: space group I4_1/acd, 48 atoms in the primitive cell, 32.21 Å³ per atom, 3.87 g/cm³", "Neighbours: Zn has 4 Br (1 at 2.40, 1 at 2.41 and 2 at 2.42 Å) [ZnBr₄ tetrahedron, angles 103 to 112°]. Br1 has 2 Zn at 2.41 Å (105° apart). Br2 has 2 Zn at 2.42 Å (112° apart). Br3 has 2 Zn at 2.40 and 2.42 Å (105° apart). The shortest Zn–Zn distance is 3.82 Å.", "DFT ends in this structure both from the starting structure and from a learned potential's guess.", "Formation energy: −0.869 eV per atom, from hcp Zn (space group P6_3/mmc) and solid Br₂ (space group Cmce).", "Magnetism: no moments survive from a start with parallel spins.", "Band gap (MS2): 3.99 eV, direct, at Γ."]}, "run_times": {"this_calculation": ["The learned potential PET-MAD, first guess at the structure, which DFT may not use (48 atoms): 23 s on 4 vCPUs (AMD EPYC).", "VASP, MS2 single point, 2 runs (48 atoms, 9 k-points, spin-polarised, light settings): 20 to 22 min each on 16 vCPUs (AMD EPYC).", "VASP, MS2 single point (48 atoms, 16 k-points): 27 min on 32 vCPUs (AMD EPYC).", "The learned potential PET-OMat, finite-difference Hessian to precondition DFT's relaxation, 3 runs (48 atoms): 11 to 13 s each on 4 vCPUs (AMD EPYC), summing to 36 s.", "VASP, MS2 relaxation, 3 runs (48 atoms): from 67 min (4 k-points, 4 steps) to 2.0 h (4 k-points, 10 steps) on 32 vCPUs, summing to 4.4 h.", "VASP, MS2 single point with band energies (48 atoms, 2×2×2 k-mesh, bands at 18 k-points): 49 min on 16 vCPUs (Intel Xeon).", "Together these used 181 vCPU-hours."]}}